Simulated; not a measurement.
{"series": "A radical breaks one of a surface atom's bonds (the etchant: X; the surface: Si(100)-(2×1), with one X on each dimer atom; the site: 1; the bond: to *SiX (a dimer bond); the atom's end groups: X; the atom's bonds to the solid: 3; the atom that the radical attacks: the reacting one; the strain, in %: 2)", "what_changes": "the halogen X", "about": "These values are gathered from the members' own records, and the series may have further members that aren't given here. A pair of members is compared in the methods that have both. The methods disagree on it if two put it in opposite orders, each by more than any stated margin, and it's otherwise too close to tell if one is within that margin. Signs are counted likewise. A percentage is null where the mean size is within the margin. Agreement between methods doesn't show that they're right.", "quantities": [{"quantity": "the reaction energy, in eV", "methods_and_checks": ["Plane-wave PAW DFT on slabs in the DFT code, with no zero-point terms. A learned potential proposed the structures, r²SCAN+rVV10 converged them, and any other method is a single point on those. For five abstractions of H from silanes and germane by H or Br atoms in the gas, whose measured activation energies are 0.03 to 0.22 eV, r²SCAN+rVV10 and HSE06-D3(BJ) gave no barrier, and CCSD(T) on r²SCAN+rVV10's paths was 67% too low, so all missed our mark. The highest step of one atom's removal didn't predict the measured activation energies of eight whole etches of Si and SiO₂, and missed our mark. Three of those, all by halogens or their atoms, had a stage for which no path to a stable product was found, and the other five were off by 0.8 eV on average (about 80%). RPBE has no dispersion term, so can put a state that dispersion binds, as it does a large adsorbed molecule, far too high. The methods' agreement is therefore also counted without it. A value “on a cluster” is a hybrid's on the slab, corrected to the named method on a cluster that is cut from it, and so isn't independent of that hybrid's."], "members": [{"member": "F", "note": "Its own record lists a doubt.", "r²SCAN+rVV10": -4.12, "CCSD(T) on a cluster": -3.97, "HSE06-D3(BJ)": -3.89, "rev-vdW-DF2": -4.2, "RPBE": -3.65, "ωB97M-V on a cluster": -4.0}, {"member": "Cl", "note": "Its own record lists a doubt. It's to the lowest product found. The path's own is -1.80 eV in r²SCAN+rVV10. In the lowest product one of the etchant's atoms bridges two others.", "HSE06-D3(BJ)": -1.81, "RPBE": -0.97}]}]}